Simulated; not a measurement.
{"formula": "Sr3IrZn", "space_group": "Pmmn", "property": "orbital make-up of the electronic states", "method": {"name": "r²SCAN, with Löwdin's projections of the states", "program": "our DFT code", "known_error": "In our tests on 61 crystals, our DFT code and VASP agreed within 0.05 eV on a centre and 1 point on a share nine times in ten, but another choice of orbitals often changes a share by 10 to 60% of itself, and typically moves a centre by 0.1 eV, or by 0.3 for an early metal's d and 0.7 for a metal's p."}, "notes": ["Our DFT code projects the states on free atoms' orbitals, made orthogonal by Löwdin's method, and our own script averages over energy, so counts and shares are approximate.", "A shell's centre is the mean energy of the middle 80% of its filled states, over all its element's atoms, and its marks are the means around their 10% and 90% points. Its count includes its share of the bonds, so a formally empty shell has one too.", "In our tests against measurement (in arXiv:1505.05245 and arXiv:2007.11150), r²SCAN put the d states of Zn and Cd 1.6 to 3.2 eV too high.", "Energies are from the Fermi level, and states are counted down to −12 eV, or −17 for Zn 3d. A shell may have gaps between its marks, so its centre is a mean and needn't be a level. Weight in a distant band can pull a mark far out, and the centre too.", "Densities of states are of both spins, and are converged to about 5%, except beside narrow peaks and in dips. Those at the Fermi level are averaged over about 0.1 eV, so beside a steep edge they take in its tail.", "The rest of the states lies in shells that aren't named, such as most elements' outer s, or in no orbital, as between the atoms. Most metals' empty p shells aren't projected on, so their neighbours' counts and shares take in part of that weight.", "The empty d shell of Sr is projected on for the shares, and not for the counts.", "The d shell of Sr is wide enough to take in part of the neighbours' states, so its weight at the Fermi level can be too high.", "These states are calculated without spin–orbit coupling, which would split Ir 5d."], "values": {"filled_shells": {"Ir 5d": {"electrons_per_atom": 8.9, "centre_eV": -1.93, "lower_mark_eV": -2.5, "upper_mark_eV": -1.4}, "Zn 3d": {"electrons_per_atom": 10.0, "centre_eV": -7.38, "lower_mark_eV": -7.5, "upper_mark_eV": -7.3}}, "states_at_the_fermi_level_per_eV_per_atom": 0.57, "mean_states_per_eV_per_atom_in_ranges_from_the_fermi_level": {"−1.5 to 0 eV": 0.44, "−0.3 to 0 eV": 0.47, "0 to 0.3 eV": 0.72, "0 to 1.5 eV": 0.94}, "shares_at_the_fermi_level_percent": {"Sr 4d": 56, "Ir 5d": 9, "the rest": 34}, "states_at_the_fermi_level_per_eV_per_atom_of_its_element": {"Sr 4d": 0.54, "Ir 5d": 0.27, "Zn 3d": 0.006}}, "structure": {"origin_choice": 2, "cell": {"a": 4.51, "b": 9.996, "c": 7.091}, "sites": [["Sr", "2a", 0.25, 0.25, 0.255], ["Sr", "4e", 0.25, 0.0588, 0.7117], ["Ir", "2b", 0.25, 0.75, 0.443], ["Zn", "2b", 0.25, 0.75, 0.0961]], "relaxed_in": "r²SCAN", "starting_structure": "a calculated one from the Alexandria database"}, "ground_state": {"method": "r²SCAN", "program": "our DFT code", "energy_above_hull_meV_per_atom": 74, "magnetic_order": "none"}, "notes_on_the_results": {"notes": ["Within 1.5 eV of the Fermi level the density of states, per eV and atom and averaged over about 0.1 eV, is highest (1.33) at +1.15 eV. Within 1.5 eV of the Fermi level it is lowest (0.32) at −1.30 eV."]}, "run_times": {"this_property": ["Our DFT code, r²SCAN single point with density of states, 2 runs (10 atoms, 160 k-points, 1,050-point k-mesh for the density of states): 33 to 40 s each on 16 vCPUs (AMD EPYC).", "Of these, the runs added for the analysis of the shells (methods run: r²SCAN) used 8.8 vCPU-minutes.", "Of these, the runs added for the analysis of the Fermi level (methods run: r²SCAN) used 11 vCPU-minutes.", "A calculation may also rest on runs that weren't added for it."]}}